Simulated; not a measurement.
{"title": "The residual resistivity of amorphous Ru36Al24O40", "composition, at.%": {"Ru": 35.7, "Al": 24.3, "O": 40.0}, "series": ["The residual resistivity of amorphous Ru–Al–O with Ru:Al about 3:2", "The residual resistivity of amorphous Ru–Al–O with about 40 at.% O"], "method": "The Kubo–Greenwood formula, summed by our own script on the levels and velocities of plane-wave PAW DFT in VASP 6.6.1, in r²SCAN, PBEsol and LDA, all on structures that PBEsol relaxed at 520 eV on 2×2×2 k-points. Each method has one self-consistent run on each cell, on 8 other inequivalent k-points, at 400 eV, with a Gaussian smearing of 0.1 eV and the PBE PAW datasets O, Al and Ru. The runs have no spin, and no moments were tried. A periodic cell conducts perfectly by itself, so each one's conductivity, as a mean over directions, was summed with an added scattering rate η of 0.1 to 0.5 eV (a Lorentzian's half width), and fitted to 1/(ρ + aη) + cη. The result is the cells' mean ρ, and the extrapolation is our own. The atoms are at rest, so it leaves out phonons, as well as grain boundaries, surfaces, spin–orbit coupling and localisation beyond the cell.", "structures found by": "Three glasses of 140 atoms in a cube were quenched on the learned potential PET-MAD-XS, which has no spin, with every mass set to 40 u. Each random packing was held at 4200 K for 4 ps, cooled to 1260 K at a fixed volume, in 20 ps, and then further at zero pressure. The learned potential PET-MAD relaxed its atoms, and PBEsol then relaxed those and its volume. That is a far faster quench than any real one, and a deposited film may be less dense, differently ordered, partly crystalline or of several phases.", "our tests": "We haven't tested the size of the glass's cell, or the speed of its quench.", "lab check": "This method missed its lab check on glasses. r²SCAN (or PBEsol, for one with moments) was off by a factor of 1.5 on average, where our limit for passing is 1.35, against the measured resistivities of 14 amorphous alloys of transition metals with Si, Al or N. It was too low for 12 of them, and sevenfold too low for the richest in Si. It also put two of Ti with Si in the wrong order, among three pairs that differ only in composition. All were of two elements, only one had N, and none had Cu, Ru, Rh, Ir, B, C, O or two transition metals.", "doubts": ["Some of these results are doubtful; see the notes after them."], "results": {"r²SCAN": {"the residual resistivity, in µΩ·cm": 456, "the same from each cell alone, µΩ·cm": [458, 503, 408], "the same from η of 0.2 to 0.6 eV, µΩ·cm": 427, "states at the Fermi level, per eV and atom": 0.39}, "PBEsol": {"the residual resistivity, in µΩ·cm": 432, "the same from each cell alone, µΩ·cm": [432, 469, 396], "the same from η of 0.2 to 0.6 eV, µΩ·cm": 405, "states at the Fermi level, per eV and atom": 0.43}, "LDA": {"the residual resistivity, in µΩ·cm": 429, "the same from each cell alone, µΩ·cm": [429, 465, 393], "the same from η of 0.2 to 0.6 eV, µΩ·cm": 402, "states at the Fermi level, per eV and atom": 0.43}}, "the methods' range, as % of their mean": 6, "the relaxed cells, in PBEsol": {"density, g/cm³": 6.52, "shortest and typical distance from an atom of the first element to the nearest of the second, Å": {"Al–Al": [2.58, 2.77], "Al–Ru": [2.5, 3.12], "Al–O": [1.68, 1.76], "Ru–Ru": [2.26, 2.46], "Ru–O": [1.89, 2.23], "O–O": [2.35, 2.52]}}, "the first cell": {"vectors, Å": [[12.058, 0.0, 0.0], [0.0, 12.058, 0.0], [0.0, 0.0, 12.058]], "atoms, Å": [["O", 8.39, 3.98, 7.07], ["O", 5.14, 6.73, 7.55], ["O", 4.26, 5.41, 9.93], ["O", 4.27, 0.77, 1.04], ["O", 9.86, 4.4, 5.23], ["O", 6.27, 1.41, 3.0], ["O", 6.32, 10.91, 7.66], ["O", 3.53, 2.44, 4.06], ["O", 4.72, 7.8, 11.92], ["O", 8.58, 3.26, 2.29], ["O", 3.71, 5.8, 0.77], ["O", 8.64, 6.13, 1.52], ["O", 8.8, 10.85, 11.78], ["O", 5.18, 7.05, 4.9], ["O", 4.36, 8.87, 9.46], ["O", 8.62, 0.61, 1.67], ["O", 4.34, 9.06, 6.56], ["O", 6.84, 11.65, 5.01], ["O", 6.75, 9.7, 10.99], ["O", 9.56, 5.26, 10.91], ["O", 9.91, 2.1, 7.91], ["O", 2.25, 8.92, 0.45], ["O", 7.21, 5.42, 9.13], ["O", 4.26, 10.59, 11.71], ["O", 8.54, 0.55, 9.68], ["O", 6.08, 4.71, 2.34], ["O", 9.01, 1.34, 4.42], ["O", 7.98, 6.51, 6.46], ["O", 8.3, 7.42, 10.88], ["O", 4.73, 2.0, 6.34], ["O", 3.68, 4.93, 6.33], ["O", 6.47, 0.25, 11.26], ["O", 8.84, 8.05, 4.02], ["O", 9.31, 8.95, 6.9], ["O", 6.46, 11.02, 1.81], ["O", 5.05, 0.9, 8.98], ["O", 8.42, 8.98, 1.38], ["O", 6.87, 8.26, 8.45], ["O", 4.81, 2.78, 10.91], ["O", 4.02, 5.24, 3.56], ["O", 9.12, 11.55, 6.78], ["O", 5.59, 3.8, 8.07], ["O", 6.39, 7.48, 2.67], ["O", 7.19, 1.52, 7.46], ["O", 4.05, 3.08, 1.51], ["O", 4.42, 11.7, 6.23], ["O", 7.0, 9.15, 6.0], ["O", 6.31, 5.23, 11.46], ["O", 8.94, 10.76, 3.49], ["O", 3.79, 8.14, 2.62], ["O", 8.69, 10.2, 9.09], ["O", 7.11, 2.97, 9.89], ["O", 7.76, 5.61, 3.94], ["O", 4.21, 0.17, 3.63], ["O", 6.24, 4.45, 5.41], ["O", 5.2, 9.97, 4.1], ["Al", 5.59, 0.6, 7.28], ["Al", 8.1, 7.57, 2.49], ["Al", 8.09, 4.92, 5.54], ["Al", 7.63, 9.69, 7.68], ["Al", 5.06, 9.23, 10.99], ["Al", 8.32, 8.06, 5.67], ["Al", 8.04, 1.71, 2.94], ["Al", 5.86, 5.6, 4.0], ["Al", 5.21, 8.3, 3.61], ["Al", 4.97, 3.73, 6.43], ["Al", 8.33, 10.88, 1.71], ["Al", 8.61, 11.76, 4.99], ["Al", 4.5, 1.76, 2.67], ["Al", 4.78, 6.11, 11.45], ["Al", 7.67, 11.2, 10.38], ["Al", 5.15, 8.46, 8.0], ["Al", 3.53, 2.25, 0.01], ["Al", 4.38, 4.7, 1.94], ["Al", 10.14, 10.37, 7.9], ["Al", 5.91, 11.59, 3.48], ["Al", 6.9, 6.56, 7.87], ["Al", 3.3, 7.57, 1.05], ["Al", 7.27, 3.2, 8.13], ["Al", 5.6, 10.34, 5.88], ["Al", 3.64, 1.02, 5.3], ["Al", 5.68, 4.25, 9.87], ["Al", 7.82, 4.81, 2.36], ["Al", 3.98, 6.75, 6.19], ["Al", 7.87, 5.74, 10.74], ["Al", 6.03, 1.64, 10.29], ["Al", 8.26, 8.94, 11.66], ["Al", 8.74, 0.82, 7.93], ["Al", 10.13, 3.53, 6.8], ["Al", 5.43, 11.61, 0.46], ["Ru", 1.41, 7.13, 7.24], ["Ru", 0.71, 4.53, 1.98], ["Ru", 2.28, 11.88, 1.26], ["Ru", 0.49, 2.7, 6.18], ["Ru", 2.08, 5.44, 3.76], ["Ru", 0.56, 12.04, 3.01], ["Ru", 2.7, 10.84, 3.77], ["Ru", 11.3, 2.35, 11.74], ["Ru", 1.17, 3.91, 11.64], ["Ru", 0.2, 4.36, 8.06], ["Ru", 10.52, 9.79, 10.75], ["Ru", 11.68, 4.46, 4.24], ["Ru", 10.83, 8.52, 1.15], ["Ru", 11.23, 1.82, 4.11], ["Ru", 10.63, 0.76, 1.51], ["Ru", 0.46, 9.83, 4.62], ["Ru", 12.03, 11.19, 0.2], ["Ru", 10.81, 8.13, 3.74], ["Ru", 2.33, 8.58, 9.28], ["Ru", 0.36, 6.8, 5.01], ["Ru", 2.27, 9.19, 6.51], ["Ru", 11.07, 6.47, 8.02], ["Ru", 11.51, 2.13, 9.24], ["Ru", 10.15, 0.42, 10.99], ["Ru", 1.69, 4.84, 6.15], ["Ru", 0.19, 6.16, 0.2], ["Ru", 0.65, 7.16, 2.47], ["Ru", 0.1, 11.49, 9.63], ["Ru", 0.47, 10.79, 7.03], ["Ru", 11.18, 4.49, 10.3], ["Ru", 3.12, 1.08, 9.35], ["Ru", 10.45, 7.24, 10.69], ["Ru", 2.6, 5.38, 8.74], ["Ru", 0.8, 6.47, 9.82], ["Ru", 2.13, 10.59, 11.08], ["Ru", 10.66, 3.25, 2.13], ["Ru", 11.87, 8.67, 9.02], ["Ru", 1.57, 2.82, 3.96], ["Ru", 1.4, 1.05, 11.2], ["Ru", 1.06, 0.36, 5.35], ["Ru", 0.59, 8.53, 11.39], ["Ru", 1.16, 9.68, 2.13], ["Ru", 2.25, 8.23, 3.97], ["Ru", 10.63, 5.88, 2.13], ["Ru", 0.89, 2.02, 1.5], ["Ru", 10.82, 10.45, 2.68], ["Ru", 1.84, 3.08, 9.49], ["Ru", 1.17, 1.05, 7.85], ["Ru", 11.33, 8.53, 6.48], ["Ru", 2.35, 10.96, 8.57]]}, "notes_on_the_results": {"doubts": ["Above about 300 µΩ·cm, localisation and the functionals' too small gaps matter, so the true value may be far higher.", "Its elements have begun to part, on the scale of the whole cell, so the value may depend on the cell's size."]}, "run_times": ["melting and quenching, on the learned potential PET-MAD-XS, 3 runs (140 atoms): 1,140 to 1,561 s each on 4 vCPUs (AMD EPYC, Intel Xeon).", "relaxations with the learned potential PET-MAD, and not DFT, 3 runs (140 atoms): 26 to 61 s each on 4 vCPUs (Intel Xeon).", "PBEsol relaxation, in VASP, 8 runs (140 atoms): 431 to 2,396 s each on 32 vCPUs (AMD EPYC, Intel Xeon).", "r²SCAN single point with optical matrix elements, in VASP, 3 runs (140 atoms): 574 to 1,560 s each on 32 vCPUs (AMD EPYC, Intel Xeon).", "PBEsol single point with optical matrix elements, in VASP, 3 runs (140 atoms): 557 to 898 s each on 32 vCPUs (AMD EPYC, Intel Xeon).", "LDA single point with optical matrix elements, in VASP, 3 runs (140 atoms): 580 to 680 s each on 32 vCPUs (AMD EPYC)."]}